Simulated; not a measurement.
{"material": "amorphous Al₅₄Si₄₆ oxynitride with 14% N", "family": "silicate glasses and oxynitrides", "design": {"base": "Si", "second": "Al", "second_percent": 54, "third": null, "third_percent": 0, "fourth": null, "fourth_percent": 0, "nitrogen": 14}, "nominal_atomic_percent": {"Al": 20.64, "N": 8.65, "O": 53.14, "Si": 17.58}, "method": "The learned potential PET-MAD-S 1.6 cooled 6 melts of about 100 atoms (starting temperature 3800 to 4200 K) at 83 to 92 K/ps, with its pressure corrected to DFT's, to 45% of their starting temperature, and then to 300 K in a few ps. r²SCAN+rVV10 then relaxed each glass's atoms and volume at 0 K. Springs kept the hot anions from pairing. So fast a quench leaves more disorder than a real glass has, and the composition may really crystallise or unmix. VASP then calculated the cells in r²SCAN+rVV10 at one k-point, without spin. A cell counts as relaxed if no force is over 0.15 eV/Å. A learned potential proposes how the ions follow a strain or a field, and directions in which it slides are pinned. That can leave one cell's modulus a fifth too high. The moduli are Voigt's averages, an upper bound. Neighbours are counted within 1.32 times the cation's usual distance to its three nearest anions, and their means are over the cations. The mean bond length averages each kind of bond's median. The formation energy is from the elements' crystals and molecules, whose runs had their own cutoff and k-meshes, with no correction. The electrons' responses are plain r²SCAN's. The spectrum is of independent electrons on a finer mesh, with the empty bands raised by HSE06's shift. Tauc's line is fitted where α is 30,000 to 200,000 per cm, and no gap is given where it ends well below the cells' lowest transitions. The index is at 633 nm, from ε∞ in a finite field, with that spectrum's dispersion.", "check_against_measurements": {"summary": "Against measurements on dense films and bulk glasses of oxides and oxynitrides, this method's mean error, and its root-mean-square error in a change, were: density 1% low and 5% (45 cases); Young's modulus 18% low and 21% (29 cases); index 1% high and 3% (34 cases); dielectric constant κ 3% low and 37% (76 cases); Tauc gap 13% low and 23% (31 cases, and 1 with no value). Over amorphous materials of all sorts, they were 1% high and 2% for 50 bond lengths, and 1% high and 13% for 53 coordination numbers. No formation energy or thermal conductivity was compared.", "properties": {"density": {"bar": "met", "least_change_taken_as_resolved": "12%"}, "Young's modulus": {"bar": "missed, with an error in a change of 21% (23% among films), against a bar of 11% and 64% for predicting no change", "least_change_taken_as_resolved": "26%"}, "refractive index": {"bar": "missed, with an error in a change of 4.1% among films, against a bar of 3.5% and 19% for predicting no change", "least_change_taken_as_resolved": "7%"}, "dielectric constant κ": {"bar": "missed, with an error in a change of 37% (45% among films), against a bar of 15% and 90% for predicting no change", "least_change_taken_as_resolved": "57%"}, "Tauc gap": {"bar": "missed, with an error in a change of 23%, against a bar of 9% and 39% for predicting no change", "least_change_taken_as_resolved": "26%"}, "mean bond length": {"bar": "missed, with an error in a change of 2.7% among films, against a bar of 2% and 22% for predicting no change", "least_change_taken_as_resolved": "4%"}, "mean coordination number": {"bar": "missed, with an error in a change of 13% (15% among films), against a bar of 10% and 69% for predicting no change", "least_change_taken_as_resolved": "17%"}}}, "density_g_per_cm3": {"mean": 2.769, "standard_error": 0.052, "cells": 6}, "youngs_modulus_gpa": {"mean": 116.512, "standard_error": 4.887, "cells": 6}, "refractive_index": {"mean": 1.645, "standard_error": 0.017, "cells": 4}, "static_dielectric_constant": {"mean": 6.588, "standard_error": 0.467, "cells": 4}, "tauc_gap_ev": {"mean": 5.683, "standard_error": 0.07, "cells": 4}, "mean_coordination": {"mean": 4.174, "standard_error": 0.033, "cells": 6}, "mean_bond_length_angstrom": {"mean": 1.741, "standard_error": 0.002, "cells": 6}, "formation_energy_ev_per_atom": {"mean": -2.754, "standard_error": 0.007, "cells": 6}, "reuss_lower_bound_on_youngs_modulus_gpa": 101.185, "neighbours": {"Al": {"N": {"number": 0.677, "median_distance_angstrom": 1.875}, "O": {"number": 3.653, "median_distance_angstrom": 1.807}}, "N": {"Al": {"number": 1.615, "median_distance_angstrom": 1.875}, "Si": {"number": 1.673, "median_distance_angstrom": 1.705}}, "O": {"Al": {"number": 1.416, "median_distance_angstrom": 1.807}, "Si": {"number": 1.05, "median_distance_angstrom": 1.628}}, "Si": {"N": {"number": 0.821, "median_distance_angstrom": 1.705}, "O": {"number": 3.17, "median_distance_angstrom": 1.628}}}, "spectrum": {"note": "Near and below the gap it includes the defect states that so fast a quench leaves.", "photon_energy_ev": [4.7, 5.2, 5.7, 6.2, 6.7, 7.2, 7.7, 8.2, 8.7], "epsilon_2": [0.001, 0.009, 0.034, 0.085, 0.196, 0.374, 0.59, 0.831, 1.13]}, "notes_on_the_results": {"remarks": ["HSE06's highest filled and lowest empty levels at Γ, which may be a defect's, lie 4.54, 4.52, 4.50, 4.90 eV apart in the cells. It puts the six levels on each side of the gap 1.02 eV further apart, on average, than r²SCAN does.", "Tauc's line is fitted to the cells' mean r²SCAN spectrum of independent electrons, raised by that much, where α is 30,000 to 200,000 cm⁻¹. α first reaches 10,000 cm⁻¹ at 6.00 eV and 100,000 cm⁻¹ at 7.50 eV.", "The cells' own indices are 1.659, 1.683, 1.629, 1.607, and those cells' mean density is 2.758 g/cm³."]}, "run_times": ["melt and quench on the learned potential PET-MAD-S 1.6 (with VASP's single points, to correct its pressure), 6 runs (97 to 102 atoms): 3,414 to 7,618 s each on 4 vCPUs (AMD EPYC, Intel Xeon).", "r²SCAN+rVV10 relaxation in VASP, 6 runs (97 to 102 atoms): 201 to 536 s each on 16 vCPUs (AMD EPYC, Intel Xeon).", "r²SCAN response to a field in VASP, 4 runs (97 to 102 atoms): 532 to 1,075 s each on 16 vCPUs (AMD EPYC, Intel Xeon).", "r²SCAN+rVV10 force constants in VASP, 4 runs (97 to 102 atoms): 427 to 621 s each on 16 vCPUs (AMD EPYC, Intel Xeon).", "r²SCAN+rVV10 elastic constants in VASP, 6 runs (97 to 102 atoms): 605 to 947 s each on 16 vCPUs (AMD EPYC, Intel Xeon).", "HSE06 levels in VASP, 4 runs (97 to 102 atoms): 84 to 169 s each on 16 vCPUs (AMD EPYC).", "r²SCAN optical spectrum in VASP, 4 runs (97 to 102 atoms): 330 to 715 s each on 16 vCPUs (AMD EPYC, Intel Xeon)."]}